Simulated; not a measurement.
{"formula": "Ba4ScPu3O12", "space_group": "C2/m", "property": "electric field gradients and quadrupole couplings", "method": {"name": "r²SCAN+U (U = 1 eV on Pu)", "program": "dft", "known_error": "In our tests on 74 crystals, none a known magnet or with a U, 83 quadrupole couplings lay typically 10% from the measured ones, but small ones can be far off, and in four salts with nearly degenerate d orbitals Fe's Mössbauer splittings were mostly 1.6 to 3 times too large."}, "notes": ["The gradients are for atoms at rest. Vzz is the tensor's principal value of largest size. A coupling is the size of eQVzz/h, for the isotope's tabulated quadrupole moment Q (Stone, IAEA, INDC(NDS)-0833, 2021). A site's number counts its element's sites in the structure's order.", "Spin–orbit coupling is left out, which can move the gradients at and beside Pu. In our tests it moved some heavy elements' by next to nothing, and Bi's in Bi₂Se₃ by over half.", "The gradients are those of the magnetic state, whose order, uneven filling of the orbitals or slight distortion can give a site a gradient or an asymmetry that the structure's symmetry forbids. Where it makes a site's atoms differ, the largest is given. An NQR line leaves out the hyperfine field of that order, which would split it.", "The remaining notes are on the crystal's structure and ground state.", "With spin–orbit coupling a gap in r²SCAN+U is usually too narrow, so it needn't be nearer the real one than the gap without.", "r²SCAN+U can choose the wrong magnetic order, or give one to a crystal that really has none.", "With a U, an order of the f orbitals can distort a crystal far more than it really does."], "caution": "Some of these results are doubtful; see the notes after them.", "structure": {"cell": {"a": 8.607, "b": 12.281, "c": 7.475, "beta": 125.04}, "sites": [["Ba", "2a", 0, 0, 0], ["Ba", "2b", 0, 0.5, 0], ["Ba", "4f", 0.25, 0.25, 0.5], ["Sc", "2c", 0, 0, 0.5], ["Pu", "2d", 0, 0.5, 0.5], ["Pu", "4e", 0.25, 0.25, 0], ["O", "4g", 0, 0.2796, 0], ["O", "4i", 0.2772, 0, 0.5473], ["O", "8j", 0.0978, 0.1236, 0.7448], ["O", "8j", 0.1505, 0.3773, 0.7428]], "relaxed_in": "r²SCAN+U (U = 1 eV on Pu)", "starting_structure": "a calculated one from the Alexandria database"}, "values": {"sites": {"Ba1": {"Vzz_1e21_V_per_m2": -6.82, "asymmetry": 0.76, "isotope": "137Ba", "quadrupole_coupling_size_MHz": 38.9, "highest_NQR_line_MHz": 21.2}, "Ba2": {"Vzz_1e21_V_per_m2": 17.0, "asymmetry": 0.13, "isotope": "137Ba", "quadrupole_coupling_size_MHz": 96.8, "highest_NQR_line_MHz": 48.5}, "Ba3": {"Vzz_1e21_V_per_m2": -7.43, "asymmetry": 0.98, "isotope": "137Ba", "quadrupole_coupling_size_MHz": 42.4, "highest_NQR_line_MHz": 24.4}, "Sc": {"Vzz_1e21_V_per_m2": 2.75, "asymmetry": 0.02, "Vzz_axis": "towards a neighbouring O", "isotope": "45Sc", "quadrupole_coupling_size_MHz": 14.6, "highest_NQR_line_MHz": 3.14}, "Pu1": {"Vzz_1e21_V_per_m2": null}, "Pu2": {"Vzz_1e21_V_per_m2": null}, "O1": {"Vzz_1e21_V_per_m2": 0.88, "asymmetry": 0.75, "isotope": "17O", "quadrupole_coupling_size_MHz": 0.545, "highest_NQR_line_MHz": 0.15}, "O2": {"Vzz_1e21_V_per_m2": 2.41, "asymmetry": 0.47, "isotope": "17O", "quadrupole_coupling_size_MHz": 1.49, "highest_NQR_line_MHz": 0.43}, "O3": {"Vzz_1e21_V_per_m2": 0.81, "asymmetry": 0.34, "isotope": "17O", "quadrupole_coupling_size_MHz": 0.502, "highest_NQR_line_MHz": 0.147}, "O4": {"Vzz_1e21_V_per_m2": 1.44, "asymmetry": 0.16, "isotope": "17O", "quadrupole_coupling_size_MHz": 0.891, "highest_NQR_line_MHz": 0.266}}}, "ground_state": {"method": "r²SCAN+U", "program": "dft", "energy_above_hull_meV_per_atom": 31, "magnetic_order": "antiferromagnetic"}, "notes_on_the_results": {"notes": ["In 10²¹ V/m², Vzz comes out as +11.2 (asymmetry 0.42) at Pu1 and −20.7 (asymmetry 0.31) at Pu2. That isn't given as a value, since the f shell may be partly filled, and this calculation can't be relied on for which of its orbitals are filled.", "Where the asymmetry is near 1, Vzz's sign and axis say little.", "The remaining notes are on the crystal's structure and ground state.", "The crystal's relaxation began in space group Im-3m with 20 atoms in the primitive cell, and didn't keep that symmetry.", "The ground state's moments on plutonium are the spins alone, without the orbital moments that spin–orbit coupling brings. The real moments on plutonium, and their order, may be quite different, or they may vanish.", "The electrons with a U may settle in several states, and this is the lowest that a search found in this cell.", "The ground state's band edges weren't searched for again with spin–orbit coupling, so its gap with that may be too wide."]}, "run_times": {"this_property": ["r²SCAN+U single point with electric field gradients (40 atoms, 54 k-points, spin-polarised): 6.8 min on 16 vCPUs (Intel Xeon)."]}}